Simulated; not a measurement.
{"formula": "BaYCuSe3", "space_group": "Cmcm", "property": "Seebeck coefficient against doping and temperature", "of": {"carriers": "electrons"}, "method": {"name": "Boltzmann equation at a constant relaxation time, on HSE06's bands with spin–orbit coupling, as our own script fitted them to its levels and r²SCAN's", "program": "The DFT code and BoltzTraP2 26.3.1", "known_error": "In our only tests with gaps over 1 eV in r²SCAN, on three oxides and TiCoSb, whose gaps reach 2.2 eV, it fell short of all 14 measured coefficients, typically by a third. Our checks add no k-points between the lines that a note describes, so a value can occasionally be off by several times what they show, above all where many bands cross near an edge, as in a supercell."}, "notes": ["Each mass is that of one parabolic band with as many electrons and the same conductivity or Seebeck coefficient.", "The values without an axis are for grains of all orientations side by side.", "While one sign of carrier conducts, the coefficient depends on how the relaxation time changes with energy, and not on its length. The second set of values has scattering in proportion to the density of states, which in doped crystals missed measurements by more, nearly always falling short, and sometimes had the wrong sign.", "The highest power factor is sought among the dopings of 10¹⁷ to 10²¹ per cm³ that give the coefficient the carriers' own sign, and leave the Fermi level within 0.5 eV of the gap.", "Doping only moves the Fermi level in the static crystal's bands, which is crude at 10²¹ per cm³. Phonon drag and polarons are left out, and whether the crystal can be so doped or so heated isn't calculated.", "The remaining notes are on the crystal's structure and ground state.", "r²SCAN+rVV10 puts Cu's and Ag's filled d levels too high, so such a compound's gap is typically 0.6 to 1.1 eV too narrow, and can close."], "caution": "Some of these results are doubtful; see the notes after them.", "values": {"net_doping_per_cm3": [1e+18, 1e+19, 1e+20, 1e+21], "seebeck_coefficient_microvolt_per_K": {"300 K": [-418, -226, -76, null], "600 K": [-509, -313, -135, null], "900 K": [-562, -365, -179, null]}, "seebeck_coefficient_with_scattering_by_density_of_states_microvolt_per_K": {"300 K": [-374, -186, -50, null], "600 K": [-462, -267, -97, null], "900 K": [-512, -316, -134, null]}, "seebeck_coefficient_by_axis_microvolt_per_K": {"a": {"300 K": [-418, -226, -76, null], "600 K": [-510, -314, -137, null], "900 K": [-565, -368, -182, null]}, "b": {"300 K": [-420, -228, -76, null], "600 K": [-510, -314, -135, null], "900 K": [-562, -364, -177, null]}, "c": {"300 K": [-416, -225, -74, null], "600 K": [-505, -309, -131, null], "900 K": [-557, -360, -173, null]}}, "conductivity_over_relaxation_time_1e18_per_ohm_m_s": {"300 K": [0.055, 0.55, 5.3, null], "600 K": [0.054, 0.54, 5.2, null], "900 K": [0.052, 0.52, 5.1, null]}, "conductivity_over_relaxation_time_by_axis_1e18_per_ohm_m_s": {"a": {"300 K": [0.091, 0.9, 8.8, null], "600 K": [0.089, 0.89, 8.7, null], "900 K": [0.087, 0.87, 8.6, null]}, "b": {"300 K": [0.04, 0.4, 4.0, null], "600 K": [0.04, 0.4, 3.9, null], "900 K": [0.039, 0.39, 3.8, null]}, "c": {"300 K": [0.034, 0.34, 3.2, null], "600 K": [0.032, 0.32, 3.1, null], "900 K": [0.031, 0.31, 3.0, null]}}, "undoped_seebeck_coefficient_microvolt_per_K": {"900 K": -253}, "undoped_seebeck_coefficient_with_scattering_by_density_of_states_microvolt_per_K": {"900 K": -565}, "undoped_seebeck_coefficient_by_axis_microvolt_per_K": {"a": {"900 K": -393}, "b": {"900 K": -310}, "c": {"900 K": 79}}, "undoped_conductivity_over_relaxation_time_1e18_per_ohm_m_s": {"900 K": 0.00013}, "undoped_conductivity_over_relaxation_time_by_axis_1e18_per_ohm_m_s": {"a": {"900 K": 0.00019}, "b": {"900 K": 9.2e-05}, "c": {"900 K": 9.7e-05}}, "undoped_carriers_of_each_sign_per_cm3": {"900 K": 1500000000000000.0}, "fermi_level_above_the_conduction_band_bottom_eV": {"300 K": [-0.06, 0.01, 0.13, null], "600 K": [-0.18, -0.05, 0.12, null], "900 K": [-0.31, -0.13, 0.09, null]}, "conductivity_mass_in_electron_masses": {"300 K": [0.51, 0.51, 0.53, null], "600 K": [0.52, 0.53, 0.54, null], "900 K": [0.54, 0.54, 0.55, null]}, "seebeck_mass_in_electron_masses": {"300 K": [0.56, 0.56, 0.56, null], "600 K": [0.56, 0.56, 0.57, null], "900 K": [0.57, 0.57, 0.57, null]}, "highest_power_factor_over_relaxation_time_1e10_W_per_m_K2_s": {"300 K": 3.4, "600 K": 9.6, "900 K": 17}, "doping_at_that_power_factor_per_cm3": {"300 K": 4e+19, "600 K": 1e+20, "900 K": 2e+20}, "seebeck_coefficient_at_that_power_factor_microvolt_per_K": {"300 K": -129, "600 K": -133, "900 K": -134}, "gap_of_these_bands_eV": 1.68}, "structure": {"cell": {"a": 4.148, "b": 13.908, "c": 10.591}, "sites": [["Ba", "4c", 0, 0.2538, 0.25], ["Y", "4a", 0, 0, 0], ["Cu", "4c", 0, 0.533, 0.25], ["Se", "4c", 0, 0.9321, 0.25], ["Se", "8f", 0, 0.3648, 0.5616]], "relaxed_in": "r²SCAN+rVV10", "starting_structure": "a calculated one from the Materials Project"}, "ground_state": {"method": "r²SCAN+rVV10", "program": "dft", "energy_above_hull_meV_per_atom": 0, "magnetic_order": "none"}, "notes_on_the_results": {"notes": ["The bands are r²SCAN's, corrected by a fit to HSE06's own levels at 36 k-points. Near the edges the fit misses a point that is left out of it by about 4 meV, on average.", "The bands have a gap of 1.68 eV, against a gap of 1.17 eV in r²SCAN with spin–orbit coupling.", "Within 0.3 eV of their bottom, the conduction bands have minima at the zone-boundary point k = (0, 1, 0) (one valley). Here k is in the reciprocal axes of the conventional cell. Valleys with a barrier of under 15 meV between them count as one. Where two bands cross, the interpolation can make the crossing look like a valley.", "The sums count the calculated bands' states within 1.2 eV of the band edges, with BoltzTraP2's limit on the Fermi function's argument (fd._FD_XMAX) set to 60. For the second set, our script finds the mean squared velocity at each energy in bins of 0.005 meV, on up to eight randomly shifted k-meshes.", "BoltzTraP2 interpolated the bands from 325 k-points that symmetry leaves distinct, and misses further points near the edges by about 1 meV. The crystal's lattice planes lie up to 10.6 Å apart, so each k-point near a band edge was put on a line of 12 across the zone, at right angles to those planes. As a check, the sums were repeated with lines of half as many, and with a Fourier series that is smoother from one line to the next, each time with other random shifts. That changes the given tables of Seebeck coefficients and conductivities by 4% or less, with a coefficient's size taken as at least 86 μV/K and at most 500.", "The undoped values hang on the gap, and the coefficient above all on the assumption that electrons and holes have the same relaxation time. At 900 K they hold only for a perfect crystal, since a real one's defects can outnumber so few carriers. At 300 and 600 K so few carriers cross the gap that they aren't given.", "A null Seebeck coefficient at one doping is where the Fermi level would lie over 0.5 eV beyond the gap, which wasn't calculated."]}, "run_times": {"this_property": ["r²SCAN single point, 2 runs (12 atoms): 16 s (144 k-points) and 19 s (48 k-points) on 4 vCPUs (AMD EPYC).", "r²SCAN single point with band energies, 2 runs (12 atoms, 48 k-points): 17 s (bands at 8 k-points) and 29 s (bands at 52 k-points) on 4 vCPUs (AMD EPYC).", "r²SCAN+SOC single point with band energies, 8 runs (12 atoms, 48 k-points): from 15 s (bands at 4 k-points) to 1.9 min (bands at 85 k-points) on 16 vCPUs, summing to 7.5 min.", "Gaussian-process model of a hybrid's correction to the bands, 3 runs: 1 s each on 4 vCPUs, summing to 3 s.", "HSE06+SOC single point with band energies, 3 runs (12 atoms, 12 k-points, light settings): from 1.8 min (bands at 9 k-points) to 2.1 min (bands at 12 k-points) on 32 vCPUs (AMD EPYC), summing to 5.7 min.", "BoltzTraP2, band interpolation and Boltzmann transport, 3 runs (12 atoms, 9 bands): from 6 s (325 irreducible k-points) to 10 s (224 irreducible k-points) on 4 vCPUs (AMD EPYC), summing to 25 s.", "BoltzTraP2, band interpolation and search for valleys (12 atoms, 9 bands, 144 irreducible k-points): 3 s on 4 vCPUs (AMD EPYC).", "Together these used 5.1 vCPU-hours."]}}